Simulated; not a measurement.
{"formula": "BiPO4", "space_group": "P2_1/m", "property": "point defect", "of": {"defect": "Pb on Bi's site"}, "method": {"name": "r²SCAN supercell at one k-point, searched from several starting structures in PBEsol, relaxed in VASP, given its energies by single points in our DFT code, corrected for its size, and set against HSE06's band edges", "program": "VASP 6.6.1 for the supercells' structures, with our DFT code for their energies, our DFT code for the band edges and the permittivity, and pydefect 0.10.1 for the correction", "known_error": "Twenty-four acceptors' levels were 0.26 eV from measured ones on average, and mostly too deep, and localised holes were up to 0.8 eV too deep; formation energies were 0.5 eV off for Schottky and Frenkel pairs, nearly all in halides, and a like calculation of neutral oxygen vacancies was 0.8 eV off. All those tests but the oxygen vacancies' had VASP's energies for the supercells, and not our DFT code's. The cells weren't relaxed again in our DFT code, which would usually change the energies only slightly."}, "notes": ["Charges from +1 to −1 were calculated, in a supercell of 48 atoms whose images lie 9.5 Å apart. There, at one mean-value k-point, away from Γ, VASP relaxed nine defect structures with PBEsol, and then, with r²SCAN, the best at each charge that the defect held. A relaxation stops, often at its first step in the second functional, once it is predicted to gain under 4 meV more in the first or 8 meV in the second, and that gain is counted. One that runs out of steps may have up to 50 meV left. The size correction (after Kumagai and Oba) uses a static permittivity of 9 to 33 by axis.", "Spin–orbit coupling is left out, and could move a level in the 6p shell of Pb by half an eV or more, though hardly one in its 6s shell.", "Only the nearest neighbours are listed, so longer bonds may be left out. In such a compound of Bi, HSE06's gap may be too wide as well as too narrow, and the levels' depths err with it. The edges' error also passes into the formation energies of charged states, and of those with a shallow or localised carrier.", "The remaining notes are on the crystal's structure and ground state.", "With spin–orbit coupling a gap in r²SCAN is usually too narrow, so it needn't be nearer the real one than the gap without."], "caution": "Some of these results are doubtful; see the notes after them.", "structure": {"cell": {"a": 4.729, "b": 7.105, "c": 4.883, "beta": 96.7}, "sites": [["Bi", "2e", 0.1627, 0.25, 0.1398], ["P", "2e", 0.6933, 0.25, 0.6259], ["O", "2e", 0.3675, 0.25, 0.605], ["O", "2e", 0.7639, 0.25, 0.324], ["O", "4f", 0.1741, 0.5801, 0.2094]], "relaxed_in": "r²SCAN", "starting_structure": "a calculated one from the Materials Project"}, "values": {"host_band_gap_eV": 5.29, "stable_charges": [1, 0, -1], "transition_levels": [{"charges": "+1/0", "above_valence_band_eV": null, "below_conduction_band_eV": null}, {"charges": "0/-1", "above_valence_band_eV": 1.35, "below_conduction_band_eV": 3.93, "kind": "hole localised at the defect"}], "formation_energy_with_fermi_level_at_valence_band_top_eV": {"+1": 0.48, "0": 1.19, "-1": 2.54}, "formation_energy_with_fermi_level_in_mid_gap_eV": -0.1, "growth_for_these_energies": {"favours_the_defect": "most", "chemical_potentials_from_elements_at_0_K_eV": {"Pb": -2.75, "Bi": -2.97}, "in_equilibrium_with": ["O₂ gas at 1000 K and 1 bar", "solid Pb₂P₂O₇ from the Materials Project"]}, "unpaired_electrons": {"+1": 0, "0": 1, "-1": 0}}, "ground_state": {"method": "r²SCAN", "program": "our DFT code", "energy_above_hull_meV_per_atom": 0, "magnetic_order": "none"}, "notes_on_the_results": {"notes": ["Aligned by the mean electrostatic potential, HSE06's valence-band top lies 0.56 eV below r²SCAN's, and its conduction-band bottom 0.22 eV above r²SCAN's, whose gap is 4.51 eV with the supercell's settings. These values leave out spin–orbit coupling, which narrows the ground state's gap by 0.65 eV. Unless it is said below, a deep level stays put while those edges move, so its depth changes by that edge's shift.", "The formation energies and levels are from single points in our DFT code with r²SCAN, at the same k-point, on the structures that VASP relaxed: the perfect cell's and the defect's at charges of +1, 0 and −1, and also as the trapped hole distorts it. The elements' energies are our DFT code's too, as the chemical potentials are. The structures, the spins, the orbitals that decide which states count and the relaxation that follows a capture are VASP's. So are r²SCAN's own gap and band edges above, and the energy by which the perfect crystal traps a carrier, which therefore compares only roughly with the energies here.", "The level (+1/0) isn't settled, since if the localised hole comes out too deep, it comes out too near the valence band. The crossing (+1/−1) doesn't depend on that, and lies 1.03 eV above the valence-band top. At the level (0/−1) the hole is localised on a single Pb (one with 6 O neighbours). Its energy is taken from the orbital that it empties, in the distorted cell with that orbital filled, since r²SCAN would spread it out, and moves with the valence-band top from r²SCAN to HSE06. In our tests holes that spread this far over their neighbours came out 0.2 to 0.3 eV too deep in a cell of the usual size.", "At a charge of −1, it has 8 O at 2.44 to 2.85 Å, where Bi had 8 O at 2.18 to 2.89 Å. At a charge of +1, it has 7 O at 2.18 to 2.39 Å, where Bi had 6 O at 2.18 to 2.50 Å. At a charge of 0 the defect has the localised hole. 41% of its orbital is on one Pb, with 31% in all on four O nearby. The Pb's 6 bonds to O, of 2.44 to 2.62 Å, shorten by between 0.10 and 0.20 Å. The Pb moves 0.22 Å relative to those neighbours.", "The following capture's numbers are only for information, and aren't settled, since the carrier is loosely trapped, and in GaN such a one's emission came out 0.8 eV too low. At a charge of 0 the defect can capture an electron from the conduction-band bottom, which frees 3.93 eV. The atoms then move, by 3.7 amu^½ Å in mass-weighted distance, and give 1.03 eV to phonons, so the emission peaks at 2.90 eV. Of that relaxation, 0.46 eV is the correction for the cell's size, mostly for the ions' polarisation beyond it. The motion and its forces are only those within the cell. By the forces that set off that motion, the phonons' mean energy is 71 meV, and so the Huang–Rhys factor is 15. That makes the band 0.64 eV wide at half its height in the cold, and 0.68 eV at 300 K. The two states' parabolas cross 2.0 eV up, which is the classical barrier to capture without light. Any error in HSE06's gap passes into these energies.", "By this method a hole also traps itself in the perfect crystal, by 0.55 eV, so no more than the rest of its depth binds it to the defect.", "These numbers aren't settled, and are only for information. Counted from the valence-band top, the runs put the level (+1/0) at 0.71 eV.", "O₂ is taken as no richer than at 1000 K and 1 bar, and all else is at 0 K. With the Fermi level less than 2.75 eV below the conduction-band bottom its energy is below zero, so it would form until it had pushed the Fermi level back.", "The remaining notes are on the crystal's structure and ground state.", "The crystal's relaxation moved far from the starting structure.", "Without spin–orbit coupling, a wide gap in r²SCAN of an oxide of Bi is typically within about 10% of the measured edge of absorption."]}, "run_times": {"this_property": ["Our DFT code, r²SCAN single point, 6 runs: from 10 s (12 atoms, 60 k-points) to 22 s (48 atoms, 1 k-point, spin-polarised) on 4 vCPUs (Intel Xeon), summing to 84 s.", "Our DFT code, HSE06 single point with band energies (12 atoms, 45 k-points, bands at 8 k-points): 61 s on 16 vCPUs (AMD EPYC).", "Our DFT code, r²SCAN single point with band energies (12 atoms, 108 k-points, bands at 4 k-points): 9 s on 4 vCPUs (AMD EPYC).", "Our DFT code, r²SCAN DFPT Γ-point phonons, permittivity and Born charges with their ground state (12 atoms, 60 k-points, further k-points of its own for the field's response): 26 s on 16 vCPUs (AMD EPYC).", "pydefect, finite-size charge corrections, 16 runs: 2 to 4 s each on 4 vCPUs (AMD EPYC), summing to 38 s.", "Our DFT code, r²SCAN single point with band energies (12 atoms, 108 k-points, bands at 14 k-points): 14 s on 4 vCPUs (Intel Xeon).", "Its runs, timed or not, include those on the perfect crystal, and any on an element, but not those behind its hull of competing phases."]}}